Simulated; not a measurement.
{"title": "Selective deposition: the packing of a layer of MeSH [methanethiol] on bare Mo(110)", "series": [{"series": "Selective deposition: a layer of MeSH [methanethiol] on each surface", "what_changes": "the surface"}, {"series": "Selective deposition: a layer of each inhibitor on bare Mo(110)", "what_changes": "the inhibitor"}], "layer": "a layer of CH₃S from MeSH, held by S–Mo bonds", "equation": "MeSH → CH₃S* + ½ H₂", "notation": "A star marks what is bound to the surface.", "method": {"slab": "The slab was cut from the bulk crystal, with 4 atomic layers. The lowest 2 are held at the bulk's places. Its pattern was then repeated in a wider cell. For this record DFT relaxed all but the 44 held atoms of the slab's 88 (Mo₈₈), in a periodic cell of 12.96 by 13.34 Å at 117° (1.54 nm²) that is 22.5 Å high.", "dft": "Plane-wave PAW DFT, with a cutoff of 510 eV (around which the plane waves fade out), a 2×2 mesh of k-points shifted from Γ by 0.5 and 0.5 of a step, Gaussian smearing of 0.2 eV and a dipole correction. Each gas is one molecule in a box, at the same cutoff. Structures were converged on r²SCAN+rVV10's own forces, nearly always to 0.04 eV/Å, and to 0.1 unless a doubt says otherwise, by our optimiser, in which a learned potential only chooses the next point. Each energy is then a single point with a search for lower electronic states, magnetic ones included. The values in optB88-vdW, rev-vdW-DF2 and RPBE are such single points on r²SCAN+rVV10's structures, and not those methods' own minima or saddles. RPBE has no dispersion term, so can put a state that dispersion binds, as it does a large adsorbed molecule, far too high.", "form": "Its form is the product of a first reaction on the clean face: a reaction in which its S–H bond parts. Our rule on r²SCAN+rVV10's rates picked it as the likeliest to last, of the forms that were calculated. The hydrogen that it leaves on the face is taken to go as H₂, with no barrier calculated. The fragment may well go on to lose more, which this layer leaves out.", "search": "Molecules were added one at a time, from 1269 starts in all, which the potential PET-MAD (PET-MAD-S 1.6, learned from r²SCAN without spin), with D3(BJ) added, relaxed and ranked. The molecules could change their sites, and evenly spaced starts were tried too. The best were also annealed from 450 K with a second learned potential. At each listed coverage DFT took a few steps from the best few of each search, and relaxed the lowest. A lower packing may exist."}, "known_errors": ["This method's transition states missed our check against measurements: r²SCAN+rVV10 put 18 of 19, mostly of small molecules on silicon and metals, lower against the gas than experiments do, and was off by 0.38 eV on average (76% of their mean size, or 3.7 decades in a rate at 250 °C), and rev-vdW-DF2 by 0.30 eV (59%). A second check judged r²SCAN+rVV10's mean errors by pass marks that we fixed beforehand. Its measurements are mostly of small molecules, and its desorptions mostly of weakly bound ones, near 200 K. The 55 free-energy barriers to desorption from metals were 22% off, mostly too high, which passes, but is no better than guessing one value for all (rev-vdW-DF2 was 30% off, mostly too low, and misses). Without Au and Ag r²SCAN+rVV10's error is 32%, which would miss. The 31 on bare oxides and graphite were 18% off, which passes (rev-vdW-DF2 was 29% off, and misses). The 20 prefactors of desorption were 1.5 decades off, mostly too high, which only just passes, but is no better than guessing one value for all. The 16 free-energy barriers to a first reaction on metals were 26% off, mostly too low, which misses (rev-vdW-DF2 was 26% off, mostly too low, and misses). The 14 free-energy barriers to a layer's decomposition on metals were 51% off, mostly too high, which misses, and is no better than guessing one value for all (rev-vdW-DF2 was 50% off, and misses). The worst was four times too high, in a perfect layer that left its fragments no free site, and 3 more layers gave no value. The 10 chances that a precursor reacts at a collision were 4.2 decades off, too high in 8, which misses, and is no better than guessing one value for all (rev-vdW-DF2 was 4.0 decades off, too high in 8, and misses). About half of those references are our estimates from the dose that saturates a face, whereas the calculation is for its best site. The 12 chances that H₂ or CH₄ reacts at a collision with a metal were 1.6 decades off, too high in 12, which passes (rev-vdW-DF2 was 1.0 decades off, too high in 10, and passes). The 43 full layers' densities were 27% off, which misses. On metals the outcome was right for 42 of 43 molecules that react on heating, and 18 of 27 that leave whole, which misses. Another 5 of its slowest cases hadn't ended. No rate was checked for a precursor of Mo, Ru or Hf, on a native oxide, or for any precursor on a layer.", "Of 30 random early layers that were searched again, twice as hard and from another seed, 28 (nine on conductors) were compared in r²SCAN+rVV10, as the other two had since been given another form. The full layer's count changed in 10 (36%), by one molecule in seven and by two in three, so its density is rough. At the same coverage the mean energy of adding moved by 0.05 eV on average (4% of its mean size), either way. The first molecule's moved by over 0.1 eV in five, and by 0.69 eV (32%) at most.", "Every molecule takes one form, that of the first on the clean face, and counts only if it lies about as close to the face as that. Later reactions, such as further bonds to the face or cross-links, are left out, as are the barriers to adding each molecule. The cell holds a whole number of molecules, so the density comes in steps of 0.65 per nm². A real layer has disorder and gaps that so small a cell can't show.", "Energies are electronic ones, extrapolated to no smearing, with no zero-point, thermal or entropy terms and no spin–orbit coupling. They hold for this slab and coverage, and the slab's size wasn't varied for this case.", "These are calculated steps on ideal slabs, and no forecast of whether or where a film grows, even where the methods agree. A rule that we built on such steps called 22 of 50 published cases of selective deposition rightly (44%), where always saying “no selectivity” gets 25."], "doubts": ["Some of these results are doubtful; see the notes after them."], "coverages": {"about": "An energy of adding is the equation's, for each molecule that was added since the row before, and is negative where that is favourable. Heights are those of each molecule's top atom above the clean face's four highest heavy atoms. The hidden share and the widest opening (a circle's diameter) are of the molecules' van der Waals spheres, seen from straight above. The spacing is the mean distance to the nearest molecule's foot. Charges are Bader's, for each molecule's largest fragment. All but the energies are r²SCAN+rVV10's.", "in_order": [{"molecules": 0, "per_nm2": 0.0, "dipole_e_Å": 0.1, "work_function_eV": 4.76}, {"molecules": 1, "per_nm2": 0.7, "energy_of_adding_eV": {"r²SCAN+rVV10": -2.74, "rev-vdW-DF2": -2.56, "optB88-vdW": -2.5, "RPBE": -1.87}, "bonds_to_the_face": {"S–Mo": {"for_each_molecule": 3.0, "mean_Å": 2.43}}, "heights_Å": [4.1], "spacing_Å": 13.0, "hidden_share": 0.09, "widest_opening_Å": 11.3, "charge_e": -0.58, "dipole_e_Å": 0.51, "work_function_eV": 4.28}, {"molecules": 2, "per_nm2": 1.3, "bonds_to_the_face": {"S–Mo": {"for_each_molecule": 3.0, "mean_Å": 2.43}}, "heights_Å": [4.0, 4.0], "spacing_Å": 4.7, "hidden_share": 0.17, "widest_opening_Å": 9.2, "charge_e": -0.61, "dipole_e_Å": 0.85, "work_function_eV": 3.87}, {"molecules": 4, "per_nm2": 2.6, "bonds_to_the_face": {"S–Mo": {"for_each_molecule": 3.5, "mean_Å": 2.51}}, "heights_Å": [3.9, 3.9, 4.0, 4.0], "spacing_Å": 5.0, "hidden_share": 0.34, "widest_opening_Å": 5.3, "charge_e": -0.65, "dipole_e_Å": 1.45, "work_function_eV": 3.15}, {"molecules": 5, "per_nm2": 3.3, "bonds_to_the_face": {"S–Mo": {"for_each_molecule": 3.6, "mean_Å": 2.51}}, "heights_Å": [3.9, 3.9, 3.9, 4.0, 4.0], "spacing_Å": 4.1, "hidden_share": 0.42, "widest_opening_Å": 5.2, "charge_e": -0.67, "dipole_e_Å": 1.68, "work_function_eV": 2.87}, {"molecules": 7, "per_nm2": 4.6, "bonds_to_the_face": {"S–Mo": {"for_each_molecule": 3.0, "mean_Å": 2.45}}, "heights_Å": [4.2, 4.2, 4.2, 4.2, 4.3, 4.3, 4.3], "spacing_Å": 4.0, "hidden_share": 0.69, "widest_opening_Å": 2.6, "charge_e": -0.65, "dipole_e_Å": 1.7, "work_function_eV": 2.84}, {"molecules": 8, "per_nm2": 5.2, "bonds_to_the_face": {"S–Mo": {"for_each_molecule": 3.0, "mean_Å": 2.47}}, "heights_Å": [4.0, 4.0, 4.1, 4.1, 4.2, 4.3, 4.3, 4.3], "spacing_Å": 3.7, "hidden_share": 0.76, "widest_opening_Å": 2.4, "charge_e": -0.64, "dipole_e_Å": 1.73, "work_function_eV": 2.81}, {"molecules": 10, "per_nm2": 6.5, "bonds_to_the_face": {"S–Mo": {"for_each_molecule": 3.0, "mean_Å": 2.48}}, "heights_Å": [3.9, 4.0, 4.0, 4.0, 4.0, 4.1, 4.1, 4.2, 4.3, 4.3], "spacing_Å": 3.5, "hidden_share": 0.88, "widest_opening_Å": 1.9, "charge_e": -0.61, "dipole_e_Å": 1.9, "work_function_eV": 2.59}, {"molecules": 11, "per_nm2": 7.2, "bonds_to_the_face": {"S–Mo": {"for_each_molecule": 3.0, "mean_Å": 2.49}}, "heights_Å": [4.0, 4.0, 4.1, 4.1, 4.1, 4.1, 4.2, 4.3, 4.3, 4.4, 4.4], "spacing_Å": 3.4, "hidden_share": 0.94, "widest_opening_Å": 1.0, "charge_e": -0.6, "dipole_e_Å": 1.95, "work_function_eV": 2.53}, {"is": "the full layer", "bonds_to_the_face": {"S–Mo": {"for_each_molecule": 2.8, "mean_Å": 2.46}}, "heights_Å": [4.0, 4.0, 4.1, 4.1, 4.1, 4.1, 4.3, 4.3, 4.3, 4.3, 4.3, 4.3], "spacing_Å": 3.4, "hidden_share": 0.98, "widest_opening_Å": 0.6, "charge_e": -0.59, "dipole_e_Å": 2.04, "work_function_eV": 2.42}, {"molecules": 13, "per_nm2": 8.5, "is": "one more than the full layer", "bonds_to_the_face": {"S–Mo": {"for_each_molecule": 3.1, "mean_Å": 2.52}}, "heights_Å": [3.8, 3.9, 4.0, 4.0, 4.1, 4.1, 4.2, 4.2, 4.2, 4.2, 4.2, 4.3, 4.4], "spacing_Å": 3.3, "hidden_share": 0.99, "widest_opening_Å": 0.7, "charge_e": -0.57, "dipole_e_Å": 1.94, "work_function_eV": 2.55}]}, "full_layer": {"criterion": "By our own criterion the layer is full once further molecules would each gain over 2.0 eV less than the first, on average. That is, roughly and within bounds of our own, how much more weakly a molecule could bind and still be taken up and stay at 200 °C.", "count_by_each_method_among_the_listed_coverages": {"RPBE": 10}}, "values": [{"quantity": "the energy of adding the first molecule", "eV": {"r²SCAN+rVV10": -2.74, "rev-vdW-DF2": -2.56, "optB88-vdW": -2.5, "RPBE": -1.87}, "agreement": "The slab's 3 methods with dispersion agree on the sign, and span 0.24 eV, or 9% of r²SCAN+rVV10's value. RPBE, without dispersion, has the same sign as r²SCAN+rVV10."}, {"quantity": "the mean energy of adding a molecule, up to the full layer", "eV": {"r²SCAN+rVV10": -2.23, "rev-vdW-DF2": -2.07, "optB88-vdW": -2.05, "RPBE": -1.14}, "agreement": "The slab's 3 methods with dispersion agree on the sign, and span 0.18 eV, or 8% of r²SCAN+rVV10's value. RPBE, without dispersion, has the same sign as r²SCAN+rVV10."}], "notes": ["On a 3×3 mesh of k-points, r²SCAN+rVV10 moves the first molecule's energy by +0.01 eV (0%).", "On a 3×3 mesh of k-points, r²SCAN+rVV10 moves the full layer's mean energy by +0.00 eV (0%).", "optB88-vdW's values are less sure, since the program warned of the cell with 4 molecules, the cell with 7 molecules, the cell with 8 molecules, the cell with 10 molecules, the cell with 11 molecules, the cell with 12 molecules, the cell with 13 molecules and the layer with a hole (density in vacuum).", "rev-vdW-DF2's values are less sure, since the program warned of the cell with 4 molecules, the cell with 7 molecules, the cell with 8 molecules, the cell with 10 molecules, the cell with 11 molecules, the cell with 12 molecules, the cell with 13 molecules and the layer with a hole (density in vacuum).", "RPBE's values are less sure, since the program warned of the cell with 7 molecules, the cell with 8 molecules, the cell with 10 molecules, the cell with 11 molecules, the cell with 12 molecules, the cell with 13 molecules and the layer with a hole (density in vacuum)."], "structure": {"about": "The full layer as r²SCAN+rVV10 relaxed it, in Å, without the hydrogens on carbon. The vacuum lies along +z.", "cell_in_the_plane": [[12.96, 0.0], [-6.1, 11.86]], "molecules": ["C 1.44 3.68 16.02; S 0.11 3.95 14.78", "C 0.27 9.23 16.11; S -0.15 9.16 14.32", "C 4.14 1.94 16.19; S 3.81 1.94 14.38", "C 6.75 4.75 15.95; S 5.37 5.04 14.76", "C 2.41 6.78 16.15; S 2.15 6.65 14.34", "C 7.50 0.69 16.23; S 7.01 0.47 14.47", "C 9.80 3.30 16.11; S 9.38 3.23 14.32", "C 7.57 7.87 16.19; S 7.24 7.88 14.38", "C 4.88 9.62 16.02; S 3.54 9.89 14.78", "C -1.02 0.85 16.15; S -1.28 0.71 14.34", "C 10.94 6.62 16.23; S 10.44 6.40 14.47", "C 3.31 -1.18 15.94; S 1.94 -0.89 14.76"], "atoms_of_the_face_that_they_are_bonded_to": "Mo 6.09 6.42 12.78; Mo 4.22 11.24 12.79; Mo 3.80 8.66 12.66; Mo 3.44 5.95 12.51; Mo 8.05 1.70 12.73; Mo 1.44 10.77 12.68; Mo 1.18 8.07 12.66; Mo 0.79 5.31 12.79; Mo 5.68 3.83 12.63; Mo 5.37 1.13 12.76; Mo -1.21 10.25 12.48; Mo -1.48 7.63 12.73; Mo -2.00 4.84 12.68; Mo 3.04 3.22 12.53; Mo 2.66 0.49 12.78; Mo -3.85 9.76 12.63; Mo 8.80 7.06 12.76; Mo 8.32 4.32 12.48; Mo 0.37 2.73 12.66; Mo 0.01 0.02 12.51; Mo 6.47 9.15 12.53; Mo 10.71 2.14 12.66"}, "notes_on_the_results": {"doubts": ["The program warned of the cell with 7 molecules (density in vacuum).", "The program warned of the cell with 8 molecules (density in vacuum).", "The program warned of the cell with 10 molecules (density in vacuum).", "The program warned of the cell with 11 molecules (density in vacuum).", "The program warned of the cell with 12 molecules (density in vacuum).", "The program warned of the cell with 13 molecules (density in vacuum).", "The program warned of the layer with a hole (density in vacuum)."]}, "run_times": ["search for a layer's packing with the learned potential PET-MAD and D3(BJ), 15 runs (93 to 163 atoms): 148 to 826 s each on 32 vCPUs (AMD EPYC, Intel Xeon).", "r²SCAN+rVV10 relaxation, with the learned potential PET-MAD choosing the steps, 4 runs (88 to 158 atoms): 86 to 456 s each on 16 vCPUs (AMD EPYC).", "r²SCAN+rVV10 single point, with a search for lower electronic states, 16 runs (88 to 158 atoms): 763 to 1,353 s each on 16 vCPUs (AMD EPYC, Intel Xeon).", "anneals by molecular dynamics, and relaxations with a learned potential, and not DFT, 11 runs (93 to 158 atoms): 44 to 132 s each on one shared H100.", "r²SCAN+rVV10 start of a relaxation, with the learned potential PET-MAD choosing the steps, 55 runs (93 to 158 atoms): 129 to 509 s each on 16 vCPUs (AMD EPYC, Intel Xeon).", "r²SCAN+rVV10 relaxation of a molecule in the DFT code, with the learned potential PET-MAD choosing the steps, 2 runs (2 to 6 atoms): 13 to 22 s each on 8 vCPUs (AMD EPYC).", "r²SCAN+rVV10 single point of a molecule in the DFT code, with a search for lower electronic states, 2 runs (2 to 6 atoms): 14 to 26 s each on 8 vCPUs (AMD EPYC).", "search for a layer's weakest molecule with the learned potential PET-MAD and D3(BJ) (148 atoms): 74 s on 16 vCPUs (AMD EPYC).", "rev-vdW-DF2 single point, with a search for lower electronic states, 12 runs (88 to 153 atoms): 306 to 583 s each on 16 vCPUs (AMD EPYC).", "optB88-vdW single point, with a search for lower electronic states, 12 runs (88 to 153 atoms): 386 to 548 s each on 16 vCPUs (AMD EPYC).", "RPBE single point, with a search for lower electronic states, 12 runs (88 to 153 atoms): 360 to 1,152 s each on 16 vCPUs (AMD EPYC, Intel Xeon).", "rev-vdW-DF2 single point of a molecule in the DFT code, with a search for lower electronic states, 2 runs (2 to 6 atoms): 14 to 19 s each on 8 vCPUs (AMD EPYC).", "optB88-vdW single point of a molecule in the DFT code, with a search for lower electronic states, 2 runs (2 to 6 atoms): 14 to 21 s each on 8 vCPUs (AMD EPYC).", "RPBE single point of a molecule in the DFT code, with a search for lower electronic states, 2 runs (2 to 6 atoms): 7 to 10 s each on 8 vCPUs (AMD EPYC).", "r²SCAN+rVV10 single point, with a search for lower electronic states (148 atoms): 651 s on 32 vCPUs (AMD EPYC)."]}